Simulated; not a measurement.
{"formula": "Cu3SbS4", "space_group": "I-42m", "property": "effective masses", "method": {"name": "HSE06 with spin–orbit coupling and without phonons, as the bare bands' conductivity masses, averaged over each edge's carriers at 300 K", "program": "dft"}, "notes": ["Coordinates of k are in the reciprocal axes of the conventional cell.", "The remaining notes are on the crystal's structure and ground state.", "r²SCAN puts Cu's and Ag's filled d levels too high, so such a compound's gap is typically 0.6 to 1.1 eV too narrow, and can close."], "caution": "Some of these results are doubtful; see the notes after them.", "values": {"electron_mass_mₑ": 0.31, "electron_mass_in_the_lightest_direction_mₑ": 0.29, "electron_mass_in_the_heaviest_direction_mₑ": 0.39, "electron_density_of_states_mass_mₑ": 0.38, "effective_density_of_conduction_states_at_300_K_per_cm3": 5.9e+18, "hole_mass_mₑ": 0.64, "hole_mass_in_the_lightest_direction_mₑ": 0.62, "hole_mass_in_the_heaviest_direction_mₑ": 0.65, "hole_density_of_states_mass_mₑ": 1.3, "effective_density_of_valence_states_at_300_K_per_cm3": 3.7e+19}, "structure": {"cell": {"a": 5.371, "c": 10.741}, "sites": [["Cu", "2a", 0, 0, 0], ["Cu", "4d", 0, 0.5, 0.25], ["Sb", "2b", 0, 0, 0.5], ["S", "8i", 0.238, 0.238, 0.1317]], "relaxed_in": "r²SCAN", "starting_structure": "a measured one from the Crystallography Open Database"}, "ground_state": {"method": "r²SCAN", "program": "dft", "energy_above_hull_meV_per_atom": 15, "magnetic_order": "none"}, "notes_on_the_results": {"notes": ["Electrons at 300 K, from the DFT code's levels in HSE06, with spin–orbit coupling. The sums are on a k-mesh of 92,928 points, which is filled where there are carriers. HSE06's levels were found at 374 distinct points, and give a gap of 0.42 eV. Of the electrons, 16% lie in one valley at Γ and 84% in two valleys at the zone-boundary point k = (0.5, 0.5, 0), 0.03 eV further from the gap.", "Over all their valleys, the conductivity mass is 0.29 mₑ in the ab plane and 0.39 along c, with a harmonic mean of 0.31. The density-of-states mass is 0.38 mₑ, and so the complexity factor is 1.3, which is that mass over the conductivity mass's harmonic mean in all three directions, both unrounded, to the power 3/2. Among the calculated states within 0.1 eV of the edge and the valleys within 0.2 eV, the next band lies at least 1.62 eV higher at the same wavevector.", "HSE06 can misplace one valley against another by 0.1 eV. The assured values, the least that are left with any one moved that far, though none beyond 0.2 eV is moved towards the edge, are 0.12 mₑ for the density-of-states mass and 0.8 for the complexity factor. With such a move either way, of the farther valleys too, or with none, the conductivity mass is estimated at 0.14 to 0.37 mₑ in whichever direction is then lightest, and 0.14 to 0.64 in the heaviest.", "The least direct gap is only 0.42 eV. Light masses often go nearly as that gap, and then share HSE06's error in it. Their mean at 300 K can be well above the mass at the edge itself.", "Holes at 300 K, from the DFT code's levels in HSE06, with spin–orbit coupling. The sums are on a k-mesh of 28,800 points, which is filled where there are carriers. HSE06's levels were found at 258 distinct points, and give a gap of 0.42 eV. The holes lie in one valley at Γ.", "Over all their valleys, the conductivity mass is 0.65 mₑ in the ab plane and 0.62 along c, with a harmonic mean of 0.64. The density-of-states mass is 1.30 mₑ, and so the complexity factor is 2.9, which is that mass over the conductivity mass's harmonic mean in all three directions, both unrounded, to the power 3/2. Somewhere among the calculated states within 0.1 eV of the edge, the band meets the next."], "on_the_method": {"known_error": "We have no test on so narrow a gap, and in our tests on 15 crystals without moments and with gaps over 1 eV, HSE06's electron masses were typically 10% from the measured ones, while holes' are less sure."}}, "run_times": {"this_property": ["HSE06 single point with band energies, 2 runs (8 atoms, 5×5×5 k-mesh, bands at 3 k-points): 39 to 72 s each on 16 vCPUs.", "HSE06 single point (8 atoms, 5×5×5 k-mesh): 31 s on 16 vCPUs (AMD EPYC).", "r²SCAN single point with band energies, 2 runs (8 atoms, 75 k-points, bands at 37 k-points): 10 s each on 4 vCPUs (AMD EPYC).", "HSE06+SOC single point with band energies, 47 runs (8 atoms, 75 k-points): from 2.2 min (bands at 3 k-points) to 20 min (bands at 17 k-points) on 16 vCPUs, summing to 7.3 h.", "Together these used 118 vCPU-hours."]}}